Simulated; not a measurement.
{"formula": "NdVO4", "space_group": "I4_1/amd", "property": "relaxed structure and ground state", "method": {"name": "r²SCAN+D4", "program": "our DFT code", "in_general": "The crystal is relaxed with density functional theory in our DFT code, a plane-wave PAW code, using r²SCAN+D4, with spin. That is r²SCAN, a meta-GGA functional, with the D4 correction for dispersion forces. DFT starts from a learned potential's guess (PET-MAD or PET-OMat) where that lies near the starting structure, and from the starting structure too where the guess goes far. A few collinear magnetic orders are tried wherever a moment survives, and the relaxation keeps the starting symmetry unless such an order lowers it. All this is at 0 K, for perfectly ordered crystals, without zero-point energy, spin–orbit coupling or a Hubbard U. D4 adds an attraction between pairs of atoms, whose strength goes by their elements, their numbers of neighbours and their estimated charges, and a term for triples. For many elements the pairs' strength can change abruptly with the number of neighbours, which put steps of up to 40 meV per atom in the energies of their measured crystals as we scaled the cells. Such steps turned up with Be, Na, Mg, K, Ca, Cr, Mn, Fe, Co, Ni, Rb, Sr, Tc, Ru, Pd, In, Sn, Cs, Ba, Eu, Re, Os, Tl and Pb, though seldom with some of them. Smaller ones, of up to about 7 meV per atom, also turned up with some of the other elements, most often Mo and W.", "caveats": ["Holding 4f in the core leaves false steps in formation energy. Beyond La's own error against measurement, our sesquioxides in plain r²SCAN are bound too weakly by 0.4 eV for each Pr, 0.25 for Nd and 0.1 for Sm, and too strongly by up to 0.1 for Tb to Er and 0.2 for Tm.", "The steps are smaller in alloys. The energy above competing phases mostly cancels these steps. A frozen 4f shell overstates the lanthanides' contraction. In our r²SCAN tests against measured cells, insulators' volumes were typically 2% too large with Pr or Nd and 1 to 2% too small with Dy to Tm, against 0.5% too large with Y, La or Lu.", "Our PAW files hold the 4f electrons of Nd in the core, as those of a trivalent ion, so its 4f moments and levels are left out unless a method treats that shell by name."]}, "notes": ["Nd is calculated as trivalent, with its 4f electrons held in the core, so their moment and levels are left out. Its PAW file is pslibrary's, regenerated by Quantum ESPRESSO 7.5's atomic code with an added f projector that was set by agreement with VASP.", "Holding 4f in the core leaves false steps in formation energy. Beyond La's own error against measurement, our sesquioxides in plain r²SCAN are bound too weakly by 0.4 eV for each Pr, 0.25 for Nd and 0.1 for Sm, and too strongly by up to 0.1 for Tb to Er and 0.2 for Tm. Gd's and Lu's, with 4f in the valence, are 0.15 and 0.2 too weak on that scale. The steps are smaller in alloys. The energy above competing phases mostly cancels these steps. A frozen 4f shell overstates the lanthanides' contraction. In our r²SCAN tests against measured cells, insulators' volumes were typically 2% too large with Pr or Nd and 1 to 2% too small with Dy to Tm, against 0.5% too large with Y, La or Lu."], "structure": {"origin_choice": 2, "cell": {"a": 7.342, "c": 6.429}, "sites": [["Nd", "4a", 0, 0.75, 0.125], ["V", "4b", 0, 0.25, 0.375], ["O", "16h", 0, 0.0705, 0.2062]], "relaxed_in": "r²SCAN+D4", "starting_structure": "a measured one from the Crystallography Open Database", "before_relaxation": {"space_group": "I4_1/amd", "origin_choice": 2, "cell": {"a": 7.33, "c": 6.43}, "sites": [["Nd", "4a", 0, 0.75, 0.125], ["V", "4b", 0, 0.25, 0.375], ["O", "16h", 0, 0.06, 0.225]]}}, "values": {"volume_Å3_per_atom": 14.44, "density_g_per_cm3": 4.97, "formation_energy_eV_per_atom": -3.291, "band_gap_eV": 3.39, "least_direct_gap_eV": 3.39, "magnetic_order_without_4f_moments": "none"}, "measured": ["Measured at an unlisted temperature: a = 7.330 Å and c = 6.430 Å (Milligan and Vernon, Journal of Physical Chemistry 56, 145, 1952; COD 1527827). The relaxed volume is 0.3% larger. In the measured cell, the relaxed fractional coordinates put every atom within 0.15 Å of its measured place."], "notes_on_the_results": {"notes": ["Relaxed NdVO₄: space group I4_1/amd, 12 atoms in the primitive cell, 14.44 Å³ per atom, 4.97 g/cm³", "Neighbours: Nd has 8 O (4 at 2.41 and 4 at 2.50 Å) [distorted NdO₈ triangular dodecahedron]. V has 4 O at 1.71 Å [VO₄ tetrahedron, angles 101 to 114°]. O has 1 V at 1.71 Å and 2 Nd at 2.41 and 2.50 Å. The shortest Nd–V distance is 3.21 Å.", "DFT ends in this structure both from the starting structure and from a learned potential's guess.", "Formation energy: −3.291 eV per atom, from double hcp Nd (space group P6_3/mmc), bcc V (space group Im-3m) and O₂ molecules.", "Magnetism: no moments survive from a start with parallel spins. Nd's 4f moment is left out, since its 4f electrons are held in the core.", "Band gap (r²SCAN+D4): 3.39 eV, direct, at Γ."]}, "run_times": {"this_calculation": ["The learned potential PET-OMat, first guess at the structure, which DFT may not use (12 atoms): 9 s on 4 vCPUs (AMD EPYC).", "Our DFT code, r²SCAN+D4 single point, 3 runs (12 atoms): from 6 s (6×6×6 k-mesh) to 8 s (45 k-points, spin-polarised) on 4 vCPUs (AMD EPYC), summing to 21 s.", "Our DFT code, r²SCAN+D4 relaxation, 2 runs (12 atoms, 6 steps): 8 s (32 k-points) and 13 s (45 k-points) on 4 vCPUs (AMD EPYC).", "Our DFT code, r²SCAN+D4 single point with band energies, 3 runs (12 atoms, 45 k-points): from 5 s (bands at 9 k-points) to 8 s (bands at 60 k-points) on 4 vCPUs (AMD EPYC), summing to 19 s.", "Together these used 4.7 vCPU-minutes."]}}